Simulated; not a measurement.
{"material": "CoAl(110) on SiC(11−20) (4H structure)", "family": "metal films on covalent crystals", "design": {"metal": "CoAl(110)", "substrate": "4H-SiC(11-20)"}, "interface": "CoAl(110) on SiC(11−20) (4H structure)", "metal_structure": "caesium chloride", "model": "A clean film on a clean face, at 0 K. It is strained to a common cell with at least six of its atoms to a layer, and never to a smaller one or a multiple of that, even where the two lattices match, so it usually meets the face at many different sites. The work of adhesion is the work to part them, or twice the metal's surface energy if that is less. The contact angle follows from it by the Young–Dupré equation.", "method": "r²SCAN+rVV10 with PAW at 450 eV, in the DFT code. The learned potential PET-MAD searched for the face's reconstruction and the film's placing, and DFT relaxed the lowest that it found, with the ceramic's lower half held and the film's outer layers rigid. There is no dipole correction. Each material's crystal and surface energy, and an insulator's band edges, were calculated once beforehand, and aren't among this design's timed runs.", "check_against_measurements": {"summary": "This method failed its check. The work of adhesion was compared with published wetting, mostly read at second hand. Nearly all is of liquid drops, whose works were divided by 0.78, the median ratio of the liquids' measured tensions to the calculated surface energies. On 27 pairs, changes were 0.65 J/m² off, where 0.45 was allowed and predicting none gives 0.61, and the values were 0.7 J/m² too high on average, perhaps because the measured faces were oxidised. Changes of metal on one crystal were 0.44 off, against 0.70, and changes of crystal 0.92, against 0.36. The angle was not scored, and the height and the barrier are unchecked. Only six of the listed crystals were compared, and no film of Sb, Bi or a compound.", "properties": {}}, "warnings": ["The film is perfectly ordered, and none of its elements is let gather at a face. Its contact angle is only formal."], "work_of_adhesion_J_per_m2": 3.03, "work_to_part_J_per_m2": 3.03, "work_to_part_before_sides_relax_J_per_m2": 4.08, "work_to_part_by_PET_MAD_J_per_m2": 2.61, "given_back_as_sides_relax_J_per_m2": {"film": 0.33, "ceramic": 0.72}, "contact_angle_degrees": 82, "metal_surface_energy_J_per_m2": 2.67, "ceramic_surface_energy_mean_of_both_faces_J_per_m2": 3.26, "first_layer_above_highest_ceramic_atom_angstrom": 1.77, "first_layer_to_nearest_ceramic_atom": {"Al–Si": {"least_angstrom": 2.36, "mean_angstrom": 2.66, "film_atoms": 10, "film_atoms_near_the_least": 7, "near_means_within_angstrom": 0.35}, "Al–C": {"least_angstrom": 2.06, "mean_angstrom": 2.5, "film_atoms": 10, "film_atoms_near_the_least": 5, "near_means_within_angstrom": 0.35}, "Co–Si": {"least_angstrom": 2.14, "mean_angstrom": 2.43, "film_atoms": 10, "film_atoms_near_the_least": 6, "near_means_within_angstrom": 0.35}, "Co–C": {"least_angstrom": 2.04, "mean_angstrom": 2.4, "film_atoms": 10, "film_atoms_near_the_least": 7, "near_means_within_angstrom": 0.35}}, "in_the_top_angstrom_of_a_cell_of_the_bare_face": "4 C and 4 Si", "area_angstrom2": 107.2, "film_principal_strains": [0.0105, -0.055], "angle_as_laid_between_film_shortest_in_plane_bond_and_face_shortest_repeat_degrees": 56.5, "k_mesh": [5, 2, 1], "electron_barrier_with_HSE06_edges_eV": 1.46, "ceramic_HSE06_gap_on_its_mesh_eV": 3.14, "barrier_range_over_the_middle_atoms_eV": 0.43, "barrier_definition": "The bulk's HSE06 conduction edge, lined up on the electrostatic potential at the slab's middle atoms, less the slab's r²SCAN+rVV10 Fermi level. The range is the span of those atoms' line-ups. That span is between single sites of a thin, relaxed slab, and isn't the mean's error. In 173 test designs the innermost atoms alone moved the mean by at most about 0.25 eV.", "bulk_HSE06_and_r2SCAN_edges_seconds_on_16_CPUs": 20, "crystals": ["SiC is indexed in P63mc, with a = 3.075 Å, c = 10.067 Å, as DFT relaxed it. It started from the Materials Project's entry mp-11714, which PET-MAD relaxed first.", "CoAl is indexed in Pm-3m, with a = 2.818 Å, as DFT relaxed it. It started from the Materials Project's entry mp-284, which PET-MAD relaxed first."], "structure_relaxed_by_PET_MAD": {"cell_angstrom": [[5.326, 0.0, 0.0], [0.0, 20.133, 0.0], [0.0, 0.0, 26.71]], "elements": ["Si", "Si", "Si", "Si", "Si", "Si", "Si", "Si", "C", "C", "C", "C", "C", "C", "C", "C", "Si", "Si", "Si", "Si", "Si", "Si", "Si", "Si", "C", "C", "C", "C", "C", "C", "C", "C", "Si", "Si", "Si", "Si", "Si", "Si", "Si", "Si", "C", "C", "C", "C", "C", "C", "C", "C", "Si", "Si", "Si", "Si", "Si", "Si", "C", "C", "C", "C", "C", "C", "Si", "Si", "C", "C", "Si", "Si", "Si", "Si", "Si", "Si", "Si", "Si", "C", "C", "C", "C", "C", "C", "C", "C", "Si", "Si", "Si", "Si", "C", "C", "C", "C", "Si", "Si", "Si", "Si", "C", "C", "C", "C", "Al", "Al", "Al", "Al", "Al", "Al", "Al", "Al", "Al", "Al", "Co", "Co", "Co", "Co", "Co", "Co", "Co", "Co", "Co", "Co", "Al", "Al", "Al", "Al", "Al", "Al", "Al", "Al", "Al", "Al", "Co", "Co", "Co", "Co", "Co", "Co", "Co", "Co", "Co", "Co", "Al", "Al", "Al", "Al", "Al", "Al", "Al", "Al", "Al", "Al", "Co", "Co", "Co", "Co", "Co", "Co", "Co", "Co", "Co", "Co", "Al", "Al", "Al", "Al", "Al", "Al", "Al", "Al", "Al", "Al", "Co", "Co", "Co", "Co", "Co", "Co", "Co", "Co", "Co", "Co"], "positions_angstrom": [[2.496, 9.962, 5.727], [2.496, 20.029, 5.727], [2.832, 4.929, 5.728], [2.832, 14.996, 5.728], [4.251, 7.463, 5.771], [4.251, 17.53, 5.771], [1.077, 2.43, 5.772], [1.077, 12.497, 5.772], [2.67, 8.221, 5.5], [2.67, 18.287, 5.5], [2.658, 3.188, 5.5], [2.658, 13.254, 5.5], [4.407, 5.729, 5.589], [4.407, 15.796, 5.589], [0.92, 0.696, 5.589], [0.92, 10.763, 5.589], [5.321, 10.085, 7.027], [5.321, 0.018, 7.027], [0.006, 5.052, 7.027], [0.006, 15.118, 7.027], [1.783, 7.565, 6.996], [1.783, 17.632, 6.996], [3.544, 2.532, 6.996], [3.544, 12.598, 6.996], [0.022, 8.208, 7.049], [0.022, 18.274, 7.049], [5.305, 3.175, 7.049], [5.305, 13.241, 7.049], [1.762, 5.681, 7.034], [1.762, 15.748, 7.034], [3.565, 0.648, 7.034], [3.565, 10.714, 7.034], [2.663, 10.066, 8.603], [2.663, -0.0, 8.603], [2.663, 5.033, 8.603], [2.663, 15.1, 8.603], [4.438, 7.549, 8.603], [4.438, 17.616, 8.603], [0.888, 2.516, 8.603], [0.888, 12.583, 8.603], [2.663, 8.18, 8.603], [2.663, 18.246, 8.603], [2.663, 3.146, 8.603], [2.663, 13.213, 8.603], [4.438, 5.656, 8.603], [4.438, 15.723, 8.603], [0.888, 0.623, 8.603], [0.888, 10.69, 8.603], [0.005, 10.054, 10.115], [-0.009, -0.007, 10.12], [0.005, 5.046, 10.131], [-0.013, 15.109, 10.155], [1.791, 7.543, 10.152], [1.773, 17.61, 10.121], [0.01, 8.172, 10.166], [-0.001, 18.236, 10.153], [-0.006, 3.154, 10.123], [-0.004, 13.225, 10.151], [1.776, 5.659, 10.106], [1.773, 15.719, 10.182], [3.556, 2.516, 10.125], [3.551, 12.585, 10.139], [3.548, 0.625, 10.14], [3.561, 10.691, 10.141], [2.676, 10.025, 11.684], [2.644, 0.028, 11.695], [2.666, 5.027, 11.645], [2.629, 15.113, 11.788], [4.476, 7.569, 11.775], [4.438, 17.632, 11.722], [0.89, 2.501, 11.652], [0.9, 12.569, 11.678], [2.698, 8.169, 11.692], [2.685, 18.275, 11.629], [2.642, 3.148, 11.631], [2.652, 13.228, 11.706], [4.418, 5.674, 11.688], [4.413, 15.727, 11.727], [0.877, 0.626, 11.643], [0.939, 10.708, 11.594], [5.39, 10.171, 13.101], [5.212, 20.164, 13.094], [0.08, 4.888, 13.05], [-0.059, 15.027, 13.233], [0.079, 8.284, 13.301], [-0.015, 18.316, 13.24], [5.308, 3.063, 13.13], [5.35, 13.095, 13.251], [1.811, 7.497, 13.246], [1.736, 17.714, 13.08], [3.495, 2.603, 13.2], [3.582, 12.452, 13.119], [1.708, 5.669, 13.027], [1.739, 15.822, 13.388], [3.456, 0.637, 13.259], [3.565, 10.619, 13.203], [7.015, 33.592, 15.077], [6.922, 29.608, 15.205], [6.996, 25.522, 15.054], [6.956, 21.541, 15.08], [7.074, 37.616, 15.447], [4.373, 33.674, 15.252], [4.18, 29.498, 15.063], [4.228, 25.596, 15.26], [4.278, 21.468, 15.246], [4.384, 37.595, 14.969], [5.763, 35.669, 15.265], [5.658, 31.621, 15.018], [5.522, 27.568, 15.198], [5.548, 23.575, 15.105], [5.665, 19.474, 15.137], [8.346, 35.6, 15.068], [8.348, 31.628, 15.078], [8.187, 27.605, 15.302], [8.288, 23.49, 15.279], [8.291, 19.465, 15.025], [7.028, 35.617, 17.235], [6.972, 31.605, 17.154], [6.926, 27.584, 17.218], [6.935, 23.54, 17.189], [6.993, 19.527, 17.186], [4.336, 35.625, 17.19], [4.318, 31.607, 17.15], [4.281, 27.575, 17.228], [4.299, 23.547, 17.216], [4.308, 19.518, 17.158], [5.678, 33.617, 17.202], [5.604, 29.617, 17.185], [5.636, 25.561, 17.199], [5.643, 21.508, 17.196], [5.641, 37.647, 17.229], [8.32, 33.596, 17.198], [8.293, 29.609, 17.208], [8.261, 25.552, 17.224], [8.288, 21.53, 17.222], [8.375, 37.652, 17.254], [6.973, 33.616, 19.218], [6.973, 29.59, 19.218], [6.973, 25.563, 19.218], [6.973, 21.536, 19.218], [6.973, 37.643, 19.218], [4.31, 33.616, 19.218], [4.31, 29.59, 19.218], [4.31, 25.563, 19.218], [4.31, 21.536, 19.218], [4.31, 37.643, 19.218], [5.642, 35.63, 19.218], [5.642, 31.603, 19.218], [5.642, 27.576, 19.218], [5.642, 23.55, 19.218], [5.642, 19.523, 19.218], [8.304, 35.63, 19.218], [8.304, 31.603, 19.218], [8.304, 27.576, 19.218], [8.304, 23.55, 19.218], [8.304, 19.523, 19.218], [6.973, 35.63, 21.21], [6.973, 31.603, 21.21], [6.973, 27.576, 21.21], [6.973, 23.55, 21.21], [6.973, 19.523, 21.21], [4.31, 35.63, 21.21], [4.31, 31.603, 21.21], [4.31, 27.576, 21.21], [4.31, 23.55, 21.21], [4.31, 19.523, 21.21], [5.642, 33.616, 21.21], [5.642, 29.59, 21.21], [5.642, 25.563, 21.21], [5.642, 21.536, 21.21], [5.642, 37.643, 21.21], [8.304, 33.616, 21.21], [8.304, 29.59, 21.21], [8.304, 25.563, 21.21], [8.304, 21.536, 21.21], [8.304, 37.643, 21.21]]}, "structure_relaxed_by_DFT": {"cell_angstrom": [[5.326, 0.0, 0.0], [0.0, 20.133, 0.0], [0.0, 0.0, 26.71]], "elements": ["Si", "Si", "Si", "Si", "Si", "Si", "Si", "Si", "C", "C", "C", "C", "C", "C", "C", "C", "Si", "Si", "Si", "Si", "Si", "Si", "Si", "Si", "C", "C", "C", "C", "C", "C", "C", "C", "Si", "Si", "Si", "Si", "Si", "Si", "Si", "Si", "C", "C", "C", "C", "C", "C", "C", "C", "Si", "Si", "Si", "Si", "Si", "Si", "C", "C", "C", "C", "C", "C", "Si", "Si", "C", "C", "Si", "Si", "Si", "Si", "Si", "Si", "Si", "Si", "C", "C", "C", "C", "C", "C", "C", "C", "Si", "Si", "Si", "Si", "C", "C", "C", "C", "Si", "Si", "Si", "Si", "C", "C", "C", "C", "Al", "Al", "Al", "Al", "Al", "Al", "Al", "Al", "Al", "Al", "Co", "Co", "Co", "Co", "Co", "Co", "Co", "Co", "Co", "Co", "Al", "Al", "Al", "Al", "Al", "Al", "Al", "Al", "Al", "Al", "Co", "Co", "Co", "Co", "Co", "Co", "Co", "Co", "Co", "Co", "Al", "Al", "Al", "Al", "Al", "Al", "Al", "Al", "Al", "Al", "Co", "Co", "Co", "Co", "Co", "Co", "Co", "Co", "Co", "Co", "Al", "Al", "Al", "Al", "Al", "Al", "Al", "Al", "Al", "Al", "Co", "Co", "Co", "Co", "Co", "Co", "Co", "Co", "Co", "Co"], "positions_angstrom": [[2.496, 9.962, 5.727], [2.496, 20.029, 5.727], [2.832, 4.929, 5.728], [2.832, 14.996, 5.728], [4.251, 7.463, 5.771], [4.251, 17.53, 5.771], [1.077, 2.43, 5.772], [1.077, 12.497, 5.772], [2.67, 8.221, 5.5], [2.67, 18.287, 5.5], [2.658, 3.188, 5.5], [2.658, 13.254, 5.5], [4.407, 5.729, 5.589], [4.407, 15.796, 5.589], [0.92, 0.696, 5.589], [0.92, 10.763, 5.589], [5.321, 10.085, 7.027], [5.321, 0.018, 7.027], [0.006, 5.052, 7.027], [0.006, 15.118, 7.027], [1.783, 7.565, 6.996], [1.783, 17.632, 6.996], [3.544, 2.532, 6.996], [3.544, 12.598, 6.996], [0.022, 8.208, 7.049], [0.022, 18.274, 7.049], [5.305, 3.175, 7.049], [5.305, 13.241, 7.049], [1.762, 5.681, 7.034], [1.762, 15.748, 7.034], [3.565, 0.648, 7.034], [3.565, 10.714, 7.034], [2.663, 10.066, 8.603], [2.663, -0.0, 8.603], [2.663, 5.033, 8.603], [2.663, 15.1, 8.603], [4.438, 7.549, 8.603], [4.438, 17.616, 8.603], [0.888, 2.516, 8.603], [0.888, 12.583, 8.603], [2.663, 8.18, 8.603], [2.663, 18.246, 8.603], [2.663, 3.146, 8.603], [2.663, 13.213, 8.603], [4.438, 5.656, 8.603], [4.438, 15.723, 8.603], [0.888, 0.623, 8.603], [0.888, 10.69, 8.603], [0.01, 10.056, 10.116], [-0.0, -0.004, 10.12], [0.002, 5.043, 10.129], [-0.015, 15.112, 10.153], [1.789, 7.547, 10.147], [1.774, 17.619, 10.121], [0.011, 8.178, 10.157], [0.0, 18.24, 10.151], [-0.004, 3.156, 10.116], [-0.006, 13.229, 10.145], [1.77, 5.664, 10.104], [1.77, 15.727, 10.178], [3.559, 2.524, 10.121], [3.549, 12.592, 10.136], [3.559, 0.633, 10.131], [3.568, 10.698, 10.135], [2.68, 10.028, 11.672], [2.66, 0.036, 11.681], [2.666, 5.027, 11.634], [2.627, 15.123, 11.788], [4.461, 7.568, 11.751], [4.428, 17.634, 11.715], [0.904, 2.509, 11.639], [0.901, 12.568, 11.665], [2.691, 8.174, 11.681], [2.685, 18.289, 11.618], [2.649, 3.154, 11.622], [2.647, 13.234, 11.697], [4.417, 5.678, 11.673], [4.412, 15.732, 11.715], [0.897, 0.631, 11.635], [0.945, 10.712, 11.592], [5.399, 10.167, 13.103], [5.228, 20.164, 13.079], [0.077, 4.916, 13.06], [-0.05, 15.034, 13.217], [0.075, 8.28, 13.261], [-0.016, 18.32, 13.215], [5.307, 3.097, 13.078], [5.342, 13.116, 13.221], [1.796, 7.51, 13.229], [1.754, 17.755, 13.095], [3.516, 2.622, 13.19], [3.589, 12.458, 13.104], [1.725, 5.681, 13.03], [1.745, 15.847, 13.375], [3.488, 0.651, 13.239], [3.59, 10.638, 13.171], [7.009, 33.563, 15.058], [6.919, 29.587, 15.191], [6.97, 25.5, 15.064], [6.944, 21.531, 15.075], [7.072, 37.6, 15.438], [4.374, 33.662, 15.233], [4.176, 29.486, 15.069], [4.216, 25.566, 15.248], [4.261, 21.45, 15.219], [4.377, 37.582, 14.968], [5.778, 35.659, 15.241], [5.651, 31.589, 15.046], [5.496, 27.538, 15.161], [5.538, 23.539, 15.083], [5.658, 19.458, 15.128], [8.325, 35.568, 15.058], [8.352, 31.612, 15.068], [8.166, 27.584, 15.262], [8.278, 23.485, 15.243], [8.277, 19.446, 14.999], [7.023, 35.609, 17.225], [6.973, 31.593, 17.136], [6.915, 27.574, 17.19], [6.93, 23.523, 17.163], [6.987, 19.513, 17.17], [4.337, 35.616, 17.165], [4.312, 31.601, 17.143], [4.272, 27.565, 17.202], [4.288, 23.528, 17.188], [4.303, 19.507, 17.141], [5.68, 33.6, 17.168], [5.599, 29.606, 17.16], [5.624, 25.546, 17.174], [5.632, 21.496, 17.167], [5.638, 37.642, 17.206], [8.315, 33.594, 17.172], [8.289, 29.604, 17.185], [8.254, 25.543, 17.194], [8.277, 21.5, 17.19], [8.375, 37.64, 17.229], [6.969, 33.609, 19.202], [6.969, 29.582, 19.202], [6.969, 25.556, 19.202], [6.969, 21.529, 19.202], [6.969, 37.636, 19.202], [4.306, 33.609, 19.202], [4.306, 29.582, 19.202], [4.306, 25.556, 19.202], [4.306, 21.529, 19.202], [4.306, 37.636, 19.202], [5.637, 35.622, 19.202], [5.637, 31.596, 19.202], [5.637, 27.569, 19.202], [5.637, 23.542, 19.202], [5.637, 19.516, 19.202], [8.3, 35.622, 19.202], [8.3, 31.596, 19.202], [8.3, 27.569, 19.202], [8.3, 23.542, 19.202], [8.3, 19.516, 19.202], [6.969, 35.622, 21.195], [6.969, 31.596, 21.195], [6.969, 27.569, 21.195], [6.969, 23.542, 21.195], [6.969, 19.516, 21.195], [4.306, 35.622, 21.195], [4.306, 31.596, 21.195], [4.306, 27.569, 21.195], [4.306, 23.542, 21.195], [4.306, 19.516, 21.195], [5.637, 33.609, 21.195], [5.637, 29.582, 21.195], [5.637, 25.556, 21.195], [5.637, 21.529, 21.195], [5.637, 37.636, 21.195], [8.3, 33.609, 21.195], [8.3, 29.582, 21.195], [8.3, 25.556, 21.195], [8.3, 21.529, 21.195], [8.3, 37.636, 21.195]]}, "run_times": ["search of a film's placings with PET-MAD (176 atoms): 126 s on 16 vCPUs (AMD EPYC).", "r²SCAN+rVV10 relaxation of a slab, 5 runs (80 to 176 atoms): 146 to 764 s each on 16 vCPUs (AMD EPYC, Intel Xeon).", "r²SCAN+rVV10 levels of a slab (176 atoms): 110 s on 16 vCPUs (Intel Xeon)."]}